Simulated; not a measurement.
{"title": "The residual resistivity of CuAl2 (θ phase) with Ta on sites of Al, 6.2 for each 100 of all its sites, which is 9% of its Al sites", "composition, at.%": {"Cu": 33.3, "Al": 60.5, "Ta": 6.2}, "the perfect crystal": "CuAl2 (θ phase), I4/mcm (140)", "series": ["The residual resistivity of CuAl2 (θ phase) with Ta on sites of Al", "The residual resistivity of CuAl2 (θ phase) with defects, about 6 for each 100 of all the crystal's sites", "The residual resistivity of aluminides with Ta on sites of Al, about 6 for each 100 of all the crystal's sites"], "method": "The Kubo–Greenwood formula, summed by our own script on the levels and velocities of plane-wave PAW DFT in VASP 6.6.1, in r²SCAN, PBEsol and LDA, all on structures that PBEsol relaxed at 400 eV on 2×2×2 k-points. Each method has one self-consistent run on each cell, on 8 other inequivalent k-points, at 400 eV, with a Gaussian smearing of 0.1 eV and the PBE PAW datasets Al, Cu and Ta. The runs have no spin, and no moments were tried. A periodic cell conducts perfectly by itself, so each one's conductivity, as a mean over directions, was summed with an added scattering rate η of 0.1 to 0.5 eV (a Lorentzian's half width), and fitted to 1/(ρ + aη) + cη. The result is the cells' mean ρ, and the extrapolation is our own. The atoms are at rest, so it leaves out phonons, as well as grain boundaries, surfaces, spin–orbit coupling and localisation beyond the cell.", "structures found by": "Three supercells of different shapes each had 70 Cu and 140 Al sites. In each, 13 random Al atoms were replaced by Ta. Each cell was shaken and relaxed on the learned potential PET-MAD, and PBEsol then relaxed its atoms and its cell. The disorder is frozen in, and wasn't annealed. We didn't calculate whether the crystal would hold so much, or would hold it in this form, so a real film may instead have other defects, clusters or a second phase.", "our tests": "We compared about 680 of our results with about 3 defects for each 100 sites, in PBEsol, with the dilute limit by another method and program, which they needn't match exactly. In hosts with ample carriers, about 530 defects with no spin gave a median of 0.99 times that limit, with four fifths between 0.78 and 1.22 times, and all between 0.3 and 2.5. Another 70 weak scatterers, whose limit is under 5 µΩ·cm, gave 0.8 to 2.3 times, and 34 that were run with spin 0.2 to 1.9. In semimetals and other hosts with few carriers, 46 gave 0.1 to 3.3 times. That leaves out the cases that we call unresolved and ten whose guests lay in another place, and no larger amount was compared. The functionals share these errors, so their spread is no bound on them.", "lab check": "This method narrowly passed its lab check on crystals. r²SCAN (or PBEsol, for three with moments) was off by a factor of 1.32 on average, where our limit for passing is 1.35, against the measured residual resistivities of 21 crystals with 2 to 26% of vacancies or solutes. It gave 0.6 to 1.3 times the measured value, but 3.5 times for one nitride whose perfect crystal is unstable. It put in the right order all ten pairs that differ only in amount, and whose measured values differ by over 20%. None had interstitials or exchanged atoms, and none was of NiAl, TiN, Ru, Mo, Rh or Ir.", "results": {"r²SCAN": {"the residual resistivity, in µΩ·cm": 74.3, "the same from each cell alone, µΩ·cm": [75.0, 74.1, 73.8], "the same from η of 0.2 to 0.6 eV, µΩ·cm": 76.5, "the same for the perfect crystal, which should give zero, µΩ·cm": 0.8, "states at the Fermi level, per eV and atom": 0.35, "the perfect crystal's states there": 0.29}, "PBEsol": {"the residual resistivity, in µΩ·cm": 73.1, "the same from each cell alone, µΩ·cm": [73.7, 72.8, 72.9], "the same from η of 0.2 to 0.6 eV, µΩ·cm": 74.7, "the same for the perfect crystal, which should give zero, µΩ·cm": 0.7, "states at the Fermi level, per eV and atom": 0.38, "the perfect crystal's states there": 0.31}, "LDA": {"the residual resistivity, in µΩ·cm": 72.9, "the same from each cell alone, µΩ·cm": [73.6, 72.6, 72.4], "the same from η of 0.2 to 0.6 eV, µΩ·cm": 74.3, "the same for the perfect crystal, which should give zero, µΩ·cm": 0.7, "states at the Fermi level, per eV and atom": 0.38, "the perfect crystal's states there": 0.31}}, "the methods' range, as % of their mean": 2, "the resistivity over the number of defects for each 100 of all the sites, µΩ·cm": {"r²SCAN": 12, "PBEsol": 12, "LDA": 12}, "each element's rough share of the states at the Fermi level within the atoms' spheres, in r²SCAN, %": {"Cu": 40, "Al": 26, "Ta": 35}, "the relaxed cells, in PBEsol": {"density, g/cm³": 5.58, "the perfect crystal's density, g/cm³": 4.49, "swelling over the perfect crystal with as many sites, % by volume (unsure by 0.5 points or more)": 0.1, "the largest principal strain of any cell against the perfect crystal, at equal volumes, % (unsure by up to 2 points)": 1.2, "rms move of the atoms from their sites, Å": 0.14, "shortest and typical distance from an atom of the first element to the nearest of the second, Å": {"Ta–Ta": [2.6, 3.92], "Ta–Cu": [2.61, 2.66], "Ta–Al": [2.6, 2.68], "Cu–Cu": [2.35, 2.4], "Cu–Al": [2.4, 2.5], "Al–Al": [2.6, 2.71]}}, "the first cell": {"vectors, Å": [[-12.122, -5.953, 4.828], [-6.042, 11.895, -4.793], [-3.019, -8.962, -12.083]], "atoms, Å": [["Al", -17.33, -2.11, -9.61], ["Al", -16.08, -5.03, -9.62], ["Al", -17.19, -3.94, -7.22], ["Al", -14.2, 0.84, -12.0], ["Al", -13.18, -2.17, -12.1], ["Al", -14.25, -0.98, -9.68], ["Al", -5.13, -8.11, -9.69], ["Al", -10.07, -0.95, -12.18], ["Al", -11.15, 1.89, -12.14], ["Al", -13.95, -4.75, -7.18], ["Al", -13.12, -9.92, -4.8], ["Al", -13.07, -7.94, -7.24], ["Al", -14.18, -6.87, -4.84], ["Al", -10.8, -1.92, -9.75], ["Al", -10.1, -6.98, -7.21], ["Al", -10.08, -4.99, -9.74], ["Al", -11.2, -3.86, -7.3], ["Al", -8.18, 0.92, -12.11], ["Al", -6.91, -3.88, -9.66], ["Al", -6.85, -2.04, -12.11], ["Al", -8.08, -0.91, -9.67], ["Al", -8.17, -5.05, -7.29], ["Al", -13.12, 1.93, -9.57], ["Al", -7.03, -8.06, -7.23], ["Al", -8.15, -6.96, -4.83], ["Al", -4.97, -1.97, -9.77], ["Al", -4.08, -6.92, -7.25], ["Al", -3.99, -5.01, -9.66], ["Al", -5.14, -3.9, -7.3], ["Al", -11.22, -8.03, -4.87], ["Al", -16.13, -0.91, -7.19], ["Al", -16.19, 0.87, -9.61], ["Al", -17.32, 1.98, -7.2], ["Al", -14.08, 0.98, -7.21], ["Al", -13.22, -2.13, -7.24], ["Al", -14.17, -0.96, -4.66], ["Al", -11.22, 3.85, -9.58], ["Al", -9.9, -0.82, -7.26], ["Al", -10.14, 0.94, -9.62], ["Al", -2.1, -5.03, -7.21], ["Al", -7.1, 1.95, -9.66], ["Al", -7.08, 3.85, -12.04], ["Al", -8.15, 4.94, -9.6], ["Al", -10.64, -1.69, -4.79], ["Al", -10.07, -6.99, -2.43], ["Al", -10.1, -5.04, -4.84], ["Al", -11.25, -3.94, -2.33], ["Al", -7.98, 0.97, -7.1], ["Al", -7.14, -3.85, -4.86], ["Al", -7.04, -1.97, -7.19], ["Al", -17.27, -2.11, -4.77], ["Al", -3.9, -0.89, -7.31], ["Al", -16.09, -5.03, -4.87], ["Al", -5.08, 2.03, -7.22], ["Al", -5.13, -2.04, -4.81], ["Al", -10.26, 4.85, -7.23], ["Al", -4.0, -5.06, -4.89], ["Al", -4.9, -4.04, -2.49], ["Al", -14.02, -4.88, -2.49], ["Al", -19.17, 1.95, -4.8], ["Al", -13.16, -8.0, -2.42], ["Al", -14.17, -6.83, -0.01], ["Al", -17.25, 3.84, -4.77], ["Al", -16.16, -0.94, -2.42], ["Al", -16.12, 0.88, -4.72], ["Al", -17.15, 1.94, -2.36], ["Al", -8.16, -5.08, -2.41], ["Al", -13.16, 1.92, -4.83], ["Al", -14.19, 4.92, -4.84], ["Al", -13.11, -2.04, -2.35], ["Al", -13.98, -0.92, -0.05], ["Al", -9.73, -0.94, -2.35], ["Al", -10.01, 1.02, -4.84], ["Al", -11.21, 2.05, -2.47], ["Al", -8.2, 6.76, -7.24], ["Al", -7.02, 3.85, -7.2], ["Al", -8.13, 4.91, -4.77], ["Al", -11.09, -2.04, -0.02], ["Al", -16.19, 4.97, -2.39], ["Al", -10.13, -5.0, 0.03], ["Al", -11.22, -3.95, 2.38], ["Al", -7.82, 0.94, -2.45], ["Al", -7.12, -3.88, 0.04], ["Al", -7.93, -0.99, -0.03], ["Al", -4.97, 4.03, -4.84], ["Al", -3.93, -1.05, -2.34], ["Al", -3.89, 1.09, -4.82], ["Al", -5.09, 2.06, -2.35], ["Al", -2.05, 0.99, -2.39], ["Al", -7.05, 7.94, -4.76], ["Al", -7.0, 9.81, -7.2], ["Al", -2.08, -1.05, 0.02], ["Al", -14.29, 6.87, -2.38], ["Al", -13.03, 2.04, -0.04], ["Al", -13.16, 3.84, -2.46], ["Al", -17.28, -3.94, -12.04], ["Al", -5.1, -2.12, -0.03], ["Al", -10.23, 4.92, -2.4], ["Al", -10.12, 6.71, -4.76], ["Al", -11.26, 7.91, -2.36], ["Al", -14.14, -4.97, -11.94], ["Al", -12.98, -9.87, -9.63], ["Al", -9.82, 0.94, 0.04], ["Al", -14.14, -6.82, -9.6], ["Al", -8.16, 6.8, -2.38], ["Al", -7.06, 3.82, -2.35], ["Al", -11.14, -3.97, -12.07], ["Al", -17.26, 3.88, 0.07], ["Al", -3.89, 5.13, -2.36], ["Al", -16.0, 0.88, -0.04], ["Al", -7.94, -1.04, -14.52], ["Al", -11.05, -7.97, -9.67], ["Al", -16.2, -1.01, -12.04], ["Al", -10.1, -11.01, -9.61], ["Al", -11.21, -9.9, -7.26], ["Al", -8.04, -5.02, -12.04], ["Al", -6.99, -10.05, -9.65], ["Al", -3.97, 0.97, 0.03], ["Al", -8.18, -6.92, -9.68], ["Al", -17.04, -7.93, -9.6], ["Al", -4.01, -6.96, -12.07], ["Al", -13.05, -1.99, 2.36], ["Al", -4.97, -3.91, -12.1], ["Al", -14.2, -11.02, -7.23], ["Al", -19.27, -4.04, -9.65], ["Al", -19.23, -2.08, -12.03], ["Al", -14.22, -12.88, -4.82], ["Cu", -18.12, -5.94, -8.46], ["Cu", -6.09, 0.03, -10.9], ["Cu", -15.27, -3.0, -10.83], ["Cu", -15.25, -2.93, -8.43], ["Cu", -12.23, -0.18, -13.25], ["Cu", -12.15, -0.11, -10.85], ["Cu", -15.07, -8.96, -6.04], ["Cu", -15.17, -8.96, -3.61], ["Cu", -12.05, -5.94, -8.43], ["Cu", -12.1, -5.91, -6.0], ["Cu", -8.9, -2.93, -10.94], ["Cu", -9.0, -3.02, -8.51], ["Cu", -9.13, -9.01, -6.03], ["Cu", -15.28, 2.88, -8.45], ["Cu", -6.11, -6.02, -8.47], ["Cu", -6.13, -5.92, -6.07], ["Cu", -18.22, -0.06, -8.38], ["Cu", -18.21, -0.09, -5.98], ["Cu", -15.2, -2.92, -5.97], ["Cu", -15.2, -3.04, -3.63], ["Cu", -12.15, -0.23, -8.46], ["Cu", -12.17, -0.24, -6.03], ["Cu", -9.17, 2.95, -10.85], ["Cu", -9.07, 2.91, -8.46], ["Cu", -12.11, -6.0, -3.64], ["Cu", -12.08, -6.05, -1.22], ["Cu", -9.13, -3.01, -6.13], ["Cu", -9.16, -3.14, -3.58], ["Cu", -6.03, -0.03, -8.49], ["Cu", -5.85, 0.0, -6.07], ["Cu", -6.1, -5.88, -3.7], ["Cu", -12.16, 6.07, -6.01], ["Cu", -3.1, -2.96, -6.03], ["Cu", -2.94, -2.98, -3.65], ["Cu", -6.12, 5.89, -8.39], ["Cu", -6.12, 5.97, -5.99], ["Cu", -15.31, 2.87, -6.02], ["Cu", -15.23, 2.95, -3.61], ["Cu", -15.16, -2.9, -1.22], ["Cu", -3.05, 3.13, -3.56], ["Cu", -12.05, -0.11, -3.6], ["Cu", -11.84, 0.01, -1.22], ["Cu", -9.02, 2.98, -6.05], ["Cu", -9.09, 2.94, -3.56], ["Cu", -12.13, -6.02, 1.22], ["Cu", -12.19, -5.99, 3.63], ["Cu", -9.1, -3.04, -1.16], ["Cu", -9.12, -2.93, 1.26], ["Cu", -5.75, 0.03, -3.59], ["Cu", -5.9, -0.06, -1.15], ["Cu", -9.03, 8.78, -6.01], ["Cu", -9.21, 8.75, -3.62], ["Cu", -15.2, 3.03, -1.17], ["Cu", -18.1, -6.0, -10.88], ["Cu", -12.27, 5.96, -3.57], ["Cu", -12.25, 5.9, -1.17], ["Cu", -11.94, 0.09, 1.2], ["Cu", -15.04, -8.99, -8.48], ["Cu", -9.15, 2.97, -1.18], ["Cu", -12.14, -5.94, -10.82], ["Cu", -6.05, 5.9, -3.59], ["Cu", -9.05, -3.03, -13.3], ["Cu", -12.19, -11.98, -8.43], ["Cu", -12.17, -11.95, -6.02], ["Cu", -8.97, -9.05, -10.78], ["Cu", -9.07, -9.01, -8.4], ["Cu", -3.0, 3.04, -1.18], ["Cu", -5.99, -5.98, -10.85], ["Cu", -9.11, 2.94, -15.67], ["Cu", -9.12, 2.96, -13.26], ["Ta", -15.83, -6.68, -7.25], ["Ta", -12.85, -3.57, -9.69], ["Ta", -9.99, 0.69, -14.5], ["Ta", -12.64, -3.44, -4.8], ["Ta", -11.27, 2.0, -7.17], ["Ta", -7.95, -0.91, -4.69], ["Ta", -13.11, 3.85, -7.19], ["Ta", -14.17, 0.88, -2.35], ["Ta", -13.1, -3.87, 0.07], ["Ta", -11.23, 3.81, -4.87], ["Ta", -6.83, 2.17, -4.82], ["Ta", -6.87, -2.21, -2.46], ["Ta", -6.93, 2.07, 0.05]]}, "run_times": ["relaxations with the learned potential PET-MAD, and not DFT, 4 runs (210 atoms): 43 to 69 s each on 4 vCPUs (AMD EPYC).", "PBEsol relaxation, in VASP, 5 runs (210 atoms): 405 to 3,586 s each on 32 vCPUs (AMD EPYC, Intel Xeon).", "r²SCAN single point with optical matrix elements, in VASP, 6 runs (210 atoms): 1,344 to 3,083 s each on 32 vCPUs (AMD EPYC, Intel Xeon).", "PBEsol single point with optical matrix elements, in VASP, 6 runs (210 atoms): 1,406 to 2,572 s each on 32 vCPUs (AMD EPYC, Intel Xeon).", "LDA single point with optical matrix elements, in VASP, 6 runs (210 atoms): 1,351 to 2,467 s each on 32 vCPUs (AMD EPYC)."]}